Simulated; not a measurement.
{"formula": "Ag2GeS3", "space_group": "Cmc2_1", "property": "lattice thermal conductivity", "of": {"temperature_K": 300}, "method": {"name": "the phonons' Boltzmann equation with three-phonon, four-phonon and isotope scattering, and wave-like tunnelling between branches, on forces from r²SCAN", "program": "The DFT code, phono3py 4.13 and FourPhonon 1.3, with our own scripts for the force constants", "known_error": "In our tests near 300 K, some in PBEsol, crystals that were too anharmonic for this method or had imaginary modes came out at 0.3 to 4 times the measured value."}, "notes": ["The crystal is taken as perfectly ordered, and any mixing of its elements on one kind of site, as in a solid solution, would usually lower the conductivity, and greatly if their masses differ widely.", "Wavevectors q are in the reciprocal axes of the conventional cell.", "The remaining notes are on the crystal's structure and ground state.", "r²SCAN puts Cu's and Ag's filled d levels too high, so such a compound's gap is typically 0.6 to 1.1 eV too narrow, and can close."], "caution": "Some of these results are doubtful; see the notes after them.", "values": {"conductivity_W_per_m_K": null}, "structure": {"cell": {"a": 11.814, "b": 7.04, "c": 6.451}, "sites": [["Ag", "8b", 0.1549, 0.1475, 0], ["Ge", "4a", 0, 0.3407, 0.4713], ["S", "4a", 0, 0.3592, 0.8348], ["S", "8b", 0.1565, 0.1956, 0.3889]], "relaxed_in": "r²SCAN", "starting_structure": "a calculated one from the Materials Project"}, "ground_state": {"method": "r²SCAN", "program": "dft", "energy_above_hull_meV_per_atom": 5, "magnetic_order": "none"}, "notes_on_the_results": {"notes": ["The conductivity isn't settled, since at 300 K the calculated widths of its phonons are on average 10.8% of their frequencies, and we trust this perturbation theory only up to 8%. Without four-phonon scattering, whose calculated rates are unsure once they are so high, the mean width would be 6.9%. The fitted force constants give no imaginary phonon.", "The solution itself came to 0.36 W/(m K), as a mean over directions. That and the figures below may be far off, and count as no values. In our tests, crystals that were too anharmonic mostly came out at 0.4 to 0.9 times their measured conductivities, but CuI at 4 times. The force constants were fitted to the forces in 118 randomly displaced supercells, with Born charges found by perturbation theory with r²SCAN.", "By direction, the solution came to 0.32 W/(m K) along a, 0.35 along b and 0.40 along c.", "The heat capacity is 1.70 MJ/(m³ K). In displacements as large as classical thermal motion's, the cubic forces are 23% of the harmonic ones. The strongest bonds set that figure, which says little of a loosely held atom. Over all the modes, most of which carry little heat, the phonons' widths are on average 10.8% of their frequencies, and would be 6.9% without four-phonon scattering. Four-phonon collisions make 40% of the scattering of those that carry the heat.", "Half of the heat is carried by phonons below 25 cm⁻¹, and nine tenths below 288, in a spectrum that reaches 442 and whose widest gap runs from 249 to 273. Half is carried by free paths of over 7.4 nm, in modes that hold 0.39% of the heat capacity. Half is carried by phonons that are faster than 1.4 km/s, and half by those that live longer than 3.8 ps. These medians follow whichever modes still carry the heat, so more scattering can raise them.", "By frequency, in steps of 50 cm⁻¹ from zero, the shares of the heat are 68, 6, 11, 1, 2, 4 and 4%, with 4% above 350. By branch, counted from the lowest at each wavevector, the first 6 carry 20, 26, 9, 8, 1 and 2%, and the other 30 together 34%.", "These are the 8 modes with the largest shares of the heat on this mesh of 810 wavevectors, each with its number of equivalent wavevectors, its frequency, speed and lifetime, and their joint share: branch 2 at q = (1/5, 0, 0), ×2, 10 cm⁻¹, 1.7 km/s, 44 ps, 4.5%; branch 2 at q = (0, 0, 1/9), ×2, 9 cm⁻¹, 1.5 km/s, 44 ps, 3.6%; branch 1 at q = (1/5, 0, 0), ×2, 10 cm⁻¹, 1.7 km/s, 34 ps, 3.3%; branch 4 at q = (0, 1/9, 1/9), ×4, 30 cm⁻¹, 3.3 km/s, 5.1 ps, 3.2%; branch 1 at q = (0, 1/9, 0), ×2, 9 cm⁻¹, 1.6 km/s, 38 ps, 2.9%; branch 3 at q = (1/5, 0, 0), ×2, 20 cm⁻¹, 3.2 km/s, 7.0 ps, 2.5%; branch 2 at q = (1/5, 1/9, 1/9), ×8, 17 cm⁻¹, 1.7 km/s, 8.3 ps, 2.4%; branch 4 at q = (1/5, 1/9, 0), ×4, 29 cm⁻¹, 3.1 km/s, 4.1 ps, 2.4%. The modes nearest Γ also stand for the longer waves that the mesh misses, so their shares, and those of the lowest frequencies, depend on the mesh. The four-phonon rates are sampled at random, so the lifetime and share of a mode that is scattered mostly that way can be far off.", "It would be 57% higher without four-phonon scattering, 1% higher with one isotope of each element, and the same by relaxation times, which treat every collision as resisting the flow. Tunnelling between modes gives 42% of it, or 0.15 W/(m K), which is left out of the shares of the heat above. Tunnelling isn't calculated again for any figure in grains, with one isotope or without four-phonon scattering. Our own correction for the longest sound waves, which phono3py's mesh samples poorly, gives 10% of the conductivity. In grains of 100 nm, whose walls scatter every phonon, it is 0.33 W/(m K), or 92% as much.", "At 300 K its phonons are strongly damped. Heat then also shifts their frequencies, which is left out, and can change the value by a third or more.", "A separate calculation of its harmonic spectrum, by frozen waves, found no imaginary mode at its own wavevectors.", "The remaining notes are on the crystal's structure and ground state.", "The crystal lies 5 meV per atom above another structure of this formula, one from our own calculations in space group Cc."]}, "run_times": {"this_property": ["Drawing of randomly displaced supercells: 2 s on 4 vCPUs (AMD EPYC).", "r²SCAN single point, 102 runs: from 7 s (48 atoms, 6 k-points) to 31 s (60 atoms, 16 k-points) on 16 vCPUs, summing to 24 min.", "r²SCAN single point, 20 runs (36 atoms): from 18 s to 31 s (both of those: 2×2×2 k-mesh) on 4 vCPUs (AMD EPYC), summing to 7.8 min.", "r²SCAN DFPT permittivity and Born charges with their ground state (12 atoms, 96 k-points, further k-points of its own for the field's response): 66 s on 16 vCPUs (AMD EPYC).", "phono3py and FourPhonon, phonon Boltzmann transport with three-phonon scattering and randomly sampled four-phonon processes, after a fit of force constants to given forces (12 atoms, 810 three-phonon q-points): 4.0 min on 16 vCPUs (AMD EPYC).", "Together these used 8.3 vCPU-hours."]}}